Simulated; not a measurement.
{"series": "On ZnF₂(110) with one added ZnF₂ unit, one Zn atom takes one acac after another", "what_changes": "their number", "about": "These values are gathered from the members' own records, and the series may have further members that aren't given here. A pair of members is compared in the methods that have both. The methods disagree on it if two put it in opposite orders, each by more than any stated margin, and it's otherwise too close to tell if one is within that margin. Signs are counted likewise. A percentage is null where the mean size is within the margin. Agreement between methods doesn't show that they're right.", "quantities": [{"quantity": "the energy to take up the last ligand from its acid, in eV", "methods_and_checks": ["A model of a step in thermal atomic layer etching. Materials and reagents are varied systematically, so this pair needn't be a known or workable etch. Each value is the energy of its equation's right side less the left, so a large positive one is a very unfavourable step. What isn't in square brackets is a gas. Each gas is the one written molecule, though some would condense or form dimers, as those of Al and Ga do strongly. Plane-wave PAW DFT, with no zero-point terms. Learned potentials proposed the structures, r²SCAN+rVV10 converged them, and any other method is a single point on those. RPBE has no dispersion term, so can put a state that dispersion binds, as it does a large adsorbed molecule, far too high. This sort missed our check against the temperatures at which chlorosilanes and TiCl₄ begin to etch fluoride powders, which tests only an order. Over 17 cases, the energy of an atom's whole removal from one flat face in r²SCAN+rVV10 put 28 of 38 like pairs (74%) in the measured order, where the mark was 75% and chance gives 50%. Those cases rest on seven slabs, and no other ligand or sort of surface was tested. With two or more ligands on the atom, one search alone can miss a far lower form. "], "members": [{"member": "1", "note": "[surface] + Hacac → [Zn with 1 acac] + HF. acac is acetylacetonate.", "r²SCAN+rVV10": -0.94, "HSE06-D3(BJ)": -0.96, "rev-vdW-DF2": -0.84, "RPBE": -0.33, "ωB97M-V": -0.98}, {"member": "2", "note": "[Zn with 1 acac] + Hacac → [Zn with 2 acac] + HF. With 2 acac, the Zn atom has moved 3.0 Å from its site. acac is acetylacetonate.", "r²SCAN+rVV10": -0.51, "HSE06-D3(BJ)": -0.4, "rev-vdW-DF2": -0.27, "RPBE": 0.93, "ωB97M-V": -0.57}], "agreement": {"margin": 0.03, "all methods but RPBE": {"on_each_member's_sign": {"agree": 2, "disagree": 0}, "on_each_pair's_order": {"agree": 1, "disagree": 0}}, "all methods": {"on_each_member's_sign": {"agree": 1, "disagree": 1}, "on_each_pair's_order": {"agree": 1, "disagree": 0}}, "HSE06-D3(BJ) against r²SCAN+rVV10": {"on_each_member's_sign": {"agree": 2, "disagree": 0}, "on_each_pair's_order": {"agree": 1, "disagree": 0}, "mean_difference": 0.045, "mean_absolute_difference_as_percent_of_the_mean_size": 9.0, "mean_absolute_difference_in_changes_between_members_as_percent_of_their_mean_size": 30.2}, "rev-vdW-DF2 against r²SCAN+rVV10": {"on_each_member's_sign": {"agree": 2, "disagree": 0}, "on_each_pair's_order": {"agree": 1, "disagree": 0}, "mean_difference": 0.17, "mean_absolute_difference_as_percent_of_the_mean_size": 23.4, "mean_absolute_difference_in_changes_between_members_as_percent_of_their_mean_size": 32.6}, "ωB97M-V against r²SCAN+rVV10": {"on_each_member's_sign": {"agree": 2, "disagree": 0}, "on_each_pair's_order": {"agree": 1, "disagree": 0}, "mean_difference": -0.05, "mean_absolute_difference_as_percent_of_the_mean_size": 6.9, "mean_absolute_difference_in_changes_between_members_as_percent_of_their_mean_size": 4.7}, "RPBE against r²SCAN+rVV10": {"on_each_member's_sign": {"agree": 1, "disagree": 1}, "on_each_pair's_order": {"agree": 1, "disagree": 0}, "mean_difference": 1.02, "mean_absolute_difference_as_percent_of_the_mean_size": 141.4, "mean_absolute_difference_in_changes_between_members_as_percent_of_their_mean_size": 193.0}}}, {"quantity": "the energy for the atom to leave with its ligands, in eV", "methods_and_checks": ["A model of a step in thermal atomic layer etching. Materials and reagents are varied systematically, so this pair needn't be a known or workable etch. Each value is the energy of its equation's right side less the left, so a large positive one is a very unfavourable step. What isn't in square brackets is a gas. Each gas is the one written molecule, though some would condense or form dimers, as those of Al and Ga do strongly. Plane-wave PAW DFT, with no zero-point terms. Learned potentials proposed the structures, r²SCAN+rVV10 converged them, and any other method is a single point on those. RPBE has no dispersion term, so can put a state that dispersion binds, as it does a large adsorbed molecule, far too high. This sort missed our check against the temperatures at which chlorosilanes and TiCl₄ begin to etch fluoride powders, which tests only an order. Over 17 cases, the energy of an atom's whole removal from one flat face in r²SCAN+rVV10 put 28 of 38 like pairs (74%) in the measured order, where the mark was 75% and chance gives 50%. Those cases rest on seven slabs, and no other ligand or sort of surface was tested. With two or more ligands on the atom, one search alone can miss a far lower form. "], "members": [{"member": "1", "note": "[Zn with 1 acac] → [vacancy] + ZnF(acac).", "r²SCAN+rVV10": 2.95, "HSE06-D3(BJ)": 2.56, "rev-vdW-DF2": 2.25, "RPBE": 0.78, "ωB97M-V": 2.8}, {"member": "2", "note": "[Zn with 2 acac] → [vacancy] + Zn(acac)₂. With 2 acac, the Zn atom has moved 3.0 Å from its site.", "r²SCAN+rVV10": 2.9, "HSE06-D3(BJ)": 2.42, "rev-vdW-DF2": 2.11, "RPBE": -0.4, "ωB97M-V": 2.79}], "agreement": {"margin": 0.03, "all methods but RPBE": {"on_each_member's_sign": {"agree": 2, "disagree": 0}, "on_each_pair's_order": {"agree": 0, "disagree": 0, "too_close_to_tell": 1}}, "all methods": {"on_each_member's_sign": {"agree": 1, "disagree": 1}, "on_each_pair's_order": {"agree": 0, "disagree": 0, "too_close_to_tell": 1}}, "HSE06-D3(BJ) against r²SCAN+rVV10": {"on_each_member's_sign": {"agree": 2, "disagree": 0}, "on_each_pair's_order": {"agree": 1, "disagree": 0}, "mean_difference": -0.435, "mean_absolute_difference_as_percent_of_the_mean_size": 14.9, "mean_absolute_difference_in_changes_between_members_as_percent_of_their_mean_size": 180.0}, "rev-vdW-DF2 against r²SCAN+rVV10": {"on_each_member's_sign": {"agree": 2, "disagree": 0}, "on_each_pair's_order": {"agree": 1, "disagree": 0}, "mean_difference": -0.745, "mean_absolute_difference_as_percent_of_the_mean_size": 25.5, "mean_absolute_difference_in_changes_between_members_as_percent_of_their_mean_size": 180.0}, "ωB97M-V against r²SCAN+rVV10": {"on_each_member's_sign": {"agree": 2, "disagree": 0}, "on_each_pair's_order": {"agree": 0, "disagree": 0, "too_close_to_tell": 1}, "mean_difference": -0.13, "mean_absolute_difference_as_percent_of_the_mean_size": 4.4, "mean_absolute_difference_in_changes_between_members_as_percent_of_their_mean_size": 80.0}, "RPBE against r²SCAN+rVV10": {"on_each_member's_sign": {"agree": 1, "disagree": 1}, "on_each_pair's_order": {"agree": 1, "disagree": 0}, "mean_difference": -2.73, "mean_absolute_difference_as_percent_of_the_mean_size": 93.5, "mean_absolute_difference_in_changes_between_members_as_percent_of_their_mean_size": 2260.0}}}, {"quantity": "the energy of the whole removal from this site, in eV", "methods_and_checks": ["A model of a step in thermal atomic layer etching. Materials and reagents are varied systematically, so this pair needn't be a known or workable etch. Each value is the energy of its equation's right side less the left, so a large positive one is a very unfavourable step. What isn't in square brackets is a gas. Each gas is the one written molecule, though some would condense or form dimers, as those of Al and Ga do strongly. Plane-wave PAW DFT, with no zero-point terms. Learned potentials proposed the structures, r²SCAN+rVV10 converged them, and any other method is a single point on those. RPBE has no dispersion term, so can put a state that dispersion binds, as it does a large adsorbed molecule, far too high. This sort missed our check against the temperatures at which chlorosilanes and TiCl₄ begin to etch fluoride powders, which tests only an order. Over 17 cases, the energy of an atom's whole removal from one flat face in r²SCAN+rVV10 put 28 of 38 like pairs (74%) in the measured order, where the mark was 75% and chance gives 50%. Those cases rest on seven slabs, and no other ligand or sort of surface was tested. With two or more ligands on the atom, one search alone can miss a far lower form. "], "members": [{"member": "1", "note": "[surface] + Hacac → [vacancy] + ZnF(acac) + HF.", "r²SCAN+rVV10": 2.02, "HSE06-D3(BJ)": 1.6, "rev-vdW-DF2": 1.4, "RPBE": 0.45, "ωB97M-V": 1.82}, {"member": "2", "note": "[surface] + 2 Hacac → [vacancy] + Zn(acac)₂ + 2 HF.", "r²SCAN+rVV10": 1.46, "HSE06-D3(BJ)": 1.06, "rev-vdW-DF2": 0.99, "RPBE": 0.2, "ωB97M-V": 1.24}], "agreement": {"margin": 0.03, "all methods but RPBE": {"on_each_member's_sign": {"agree": 2, "disagree": 0}, "on_each_pair's_order": {"agree": 1, "disagree": 0}}, "all methods": {"on_each_member's_sign": {"agree": 2, "disagree": 0}, "on_each_pair's_order": {"agree": 1, "disagree": 0}}, "HSE06-D3(BJ) against r²SCAN+rVV10": {"on_each_member's_sign": {"agree": 2, "disagree": 0}, "on_each_pair's_order": {"agree": 1, "disagree": 0}, "mean_difference": -0.41, "mean_absolute_difference_as_percent_of_the_mean_size": 23.6, "mean_absolute_difference_in_changes_between_members_as_percent_of_their_mean_size": 3.6}, "rev-vdW-DF2 against r²SCAN+rVV10": {"on_each_member's_sign": {"agree": 2, "disagree": 0}, "on_each_pair's_order": {"agree": 1, "disagree": 0}, "mean_difference": -0.545, "mean_absolute_difference_as_percent_of_the_mean_size": 31.3, "mean_absolute_difference_in_changes_between_members_as_percent_of_their_mean_size": 26.8}, "ωB97M-V against r²SCAN+rVV10": {"on_each_member's_sign": {"agree": 2, "disagree": 0}, "on_each_pair's_order": {"agree": 1, "disagree": 0}, "mean_difference": -0.21, "mean_absolute_difference_as_percent_of_the_mean_size": 12.1, "mean_absolute_difference_in_changes_between_members_as_percent_of_their_mean_size": 3.6}, "RPBE against r²SCAN+rVV10": {"on_each_member's_sign": {"agree": 2, "disagree": 0}, "on_each_pair's_order": {"agree": 1, "disagree": 0}, "mean_difference": -1.42, "mean_absolute_difference_as_percent_of_the_mean_size": 81.3, "mean_absolute_difference_in_changes_between_members_as_percent_of_their_mean_size": 55.4}}}, {"quantity": "the energy of the whole removal from the bulk crystal, in eV", "methods_and_checks": ["A model of a step in thermal atomic layer etching. Materials and reagents are varied systematically, so this pair needn't be a known or workable etch. Each value is the energy of its equation's right side less the left, so a large positive one is a very unfavourable step. What isn't in square brackets is a gas. Each gas is the one written molecule, though some would condense or form dimers, as those of Al and Ga do strongly. Plane-wave PAW DFT, with no zero-point terms. Learned potentials proposed the structures, r²SCAN+rVV10 converged them, and any other method is a single point on those. RPBE has no dispersion term, so can put a state that dispersion binds, as it does a large adsorbed molecule, far too high. This sort missed our check against the temperatures at which chlorosilanes and TiCl₄ begin to etch fluoride powders, which tests only an order. Over 17 cases, the energy of an atom's whole removal from one flat face in r²SCAN+rVV10 put 28 of 38 like pairs (74%) in the measured order, where the mark was 75% and chance gives 50%. Those cases rest on seven slabs, and no other ligand or sort of surface was tested. With two or more ligands on the atom, one search alone can miss a far lower form. "], "members": [{"member": "1", "note": "[Zn's share of the crystal] + Hacac → ZnF(acac) + HF.", "r²SCAN+rVV10": 2.31, "HSE06-D3(BJ)": 2.02, "rev-vdW-DF2": 1.78, "RPBE": 1.0, "ωB97M-V": 2.14}, {"member": "2", "note": "[Zn's share of the crystal] + 2 Hacac → Zn(acac)₂ + 2 HF.", "r²SCAN+rVV10": 1.75, "HSE06-D3(BJ)": 1.48, "rev-vdW-DF2": 1.38, "RPBE": 0.75, "ωB97M-V": 1.56}], "agreement": {"margin": 0.03, "all methods but RPBE": {"on_each_member's_sign": {"agree": 2, "disagree": 0}, "on_each_pair's_order": {"agree": 1, "disagree": 0}}, "all methods": {"on_each_member's_sign": {"agree": 2, "disagree": 0}, "on_each_pair's_order": {"agree": 1, "disagree": 0}}, "HSE06-D3(BJ) against r²SCAN+rVV10": {"on_each_member's_sign": {"agree": 2, "disagree": 0}, "on_each_pair's_order": {"agree": 1, "disagree": 0}, "mean_difference": -0.28, "mean_absolute_difference_as_percent_of_the_mean_size": 13.8, "mean_absolute_difference_in_changes_between_members_as_percent_of_their_mean_size": 3.6}, "rev-vdW-DF2 against r²SCAN+rVV10": {"on_each_member's_sign": {"agree": 2, "disagree": 0}, "on_each_pair's_order": {"agree": 1, "disagree": 0}, "mean_difference": -0.45, "mean_absolute_difference_as_percent_of_the_mean_size": 22.2, "mean_absolute_difference_in_changes_between_members_as_percent_of_their_mean_size": 28.6}, "ωB97M-V against r²SCAN+rVV10": {"on_each_member's_sign": {"agree": 2, "disagree": 0}, "on_each_pair's_order": {"agree": 1, "disagree": 0}, "mean_difference": -0.18, "mean_absolute_difference_as_percent_of_the_mean_size": 8.9, "mean_absolute_difference_in_changes_between_members_as_percent_of_their_mean_size": 3.6}, "RPBE against r²SCAN+rVV10": {"on_each_member's_sign": {"agree": 2, "disagree": 0}, "on_each_pair's_order": {"agree": 1, "disagree": 0}, "mean_difference": -1.16, "mean_absolute_difference_as_percent_of_the_mean_size": 56.9, "mean_absolute_difference_in_changes_between_members_as_percent_of_their_mean_size": 55.4}}}, {"quantity": "the energy to take up the last ligand from another reagent, in eV", "methods_and_checks": ["A model of a step in thermal atomic layer etching. Materials and reagents are varied systematically, so this pair needn't be a known or workable etch. Each value is the energy of its equation's right side less the left, so a large positive one is a very unfavourable step. What isn't in square brackets is a gas. Each gas is the one written molecule, though some would condense or form dimers, as those of Al and Ga do strongly. Plane-wave PAW DFT, with no zero-point terms. Learned potentials proposed the structures, r²SCAN+rVV10 converged them, and any other method is a single point on those. RPBE has no dispersion term, so can put a state that dispersion binds, as it does a large adsorbed molecule, far too high. This sort missed our check against the temperatures at which chlorosilanes and TiCl₄ begin to etch fluoride powders, which tests only an order. Over 17 cases, the energy of an atom's whole removal from one flat face in r²SCAN+rVV10 put 28 of 38 like pairs (74%) in the measured order, where the mark was 75% and chance gives 50%. Those cases rest on seven slabs, and no other ligand or sort of surface was tested. With two or more ligands on the atom, one search alone can miss a far lower form. "], "members": [{"member": "1", "note": "[surface] + Sn(acac)₂ → [Zn with 1 acac] + SnF(acac).", "r²SCAN+rVV10": -1.16, "HSE06-D3(BJ)": -1.19, "rev-vdW-DF2": -1.11, "RPBE": -0.89, "ωB97M-V": -1.13}, {"member": "2", "note": "[Zn with 1 acac] + Sn(acac)₂ → [Zn with 2 acac] + SnF(acac). With 2 acac, the Zn atom has moved 3.0 Å from its site.", "r²SCAN+rVV10": -0.74, "HSE06-D3(BJ)": -0.63, "rev-vdW-DF2": -0.53, "RPBE": 0.36, "ωB97M-V": -0.72}], "agreement": {"margin": 0.03, "all methods but RPBE": {"on_each_member's_sign": {"agree": 2, "disagree": 0}, "on_each_pair's_order": {"agree": 1, "disagree": 0}}, "all methods": {"on_each_member's_sign": {"agree": 1, "disagree": 1}, "on_each_pair's_order": {"agree": 1, "disagree": 0}}, "HSE06-D3(BJ) against r²SCAN+rVV10": {"on_each_member's_sign": {"agree": 2, "disagree": 0}, "on_each_pair's_order": {"agree": 1, "disagree": 0}, "mean_difference": 0.04, "mean_absolute_difference_as_percent_of_the_mean_size": 7.4, "mean_absolute_difference_in_changes_between_members_as_percent_of_their_mean_size": 33.3}, "rev-vdW-DF2 against r²SCAN+rVV10": {"on_each_member's_sign": {"agree": 2, "disagree": 0}, "on_each_pair's_order": {"agree": 1, "disagree": 0}, "mean_difference": 0.13, "mean_absolute_difference_as_percent_of_the_mean_size": 13.7, "mean_absolute_difference_in_changes_between_members_as_percent_of_their_mean_size": 38.1}, "ωB97M-V against r²SCAN+rVV10": {"on_each_member's_sign": {"agree": 2, "disagree": 0}, "on_each_pair's_order": {"agree": 1, "disagree": 0}, "mean_difference": 0.025, "mean_absolute_difference_as_percent_of_the_mean_size": 2.6, "mean_absolute_difference_in_changes_between_members_as_percent_of_their_mean_size": 2.4}, "RPBE against r²SCAN+rVV10": {"on_each_member's_sign": {"agree": 1, "disagree": 1}, "on_each_pair's_order": {"agree": 1, "disagree": 0}, "mean_difference": 0.685, "mean_absolute_difference_as_percent_of_the_mean_size": 72.1, "mean_absolute_difference_in_changes_between_members_as_percent_of_their_mean_size": 197.6}}}, {"quantity": "the energy of the whole removal from this site by that reagent, in eV", "methods_and_checks": ["A model of a step in thermal atomic layer etching. Materials and reagents are varied systematically, so this pair needn't be a known or workable etch. Each value is the energy of its equation's right side less the left, so a large positive one is a very unfavourable step. What isn't in square brackets is a gas. Each gas is the one written molecule, though some would condense or form dimers, as those of Al and Ga do strongly. Plane-wave PAW DFT, with no zero-point terms. Learned potentials proposed the structures, r²SCAN+rVV10 converged them, and any other method is a single point on those. RPBE has no dispersion term, so can put a state that dispersion binds, as it does a large adsorbed molecule, far too high. This sort missed our check against the temperatures at which chlorosilanes and TiCl₄ begin to etch fluoride powders, which tests only an order. Over 17 cases, the energy of an atom's whole removal from one flat face in r²SCAN+rVV10 put 28 of 38 like pairs (74%) in the measured order, where the mark was 75% and chance gives 50%. Those cases rest on seven slabs, and no other ligand or sort of surface was tested. With two or more ligands on the atom, one search alone can miss a far lower form. "], "members": [{"member": "1", "note": "[surface] + Sn(acac)₂ → [vacancy] + ZnF(acac) + SnF(acac).", "r²SCAN+rVV10": 1.79, "HSE06-D3(BJ)": 1.37, "rev-vdW-DF2": 1.14, "RPBE": -0.11, "ωB97M-V": 1.67}, {"member": "2", "note": "[surface] + 2 Sn(acac)₂ → [vacancy] + Zn(acac)₂ + 2 SnF(acac).", "r²SCAN+rVV10": 1.0, "HSE06-D3(BJ)": 0.6, "rev-vdW-DF2": 0.47, "RPBE": -0.94, "ωB97M-V": 0.95}], "agreement": {"margin": 0.03, "all methods but RPBE": {"on_each_member's_sign": {"agree": 2, "disagree": 0}, "on_each_pair's_order": {"agree": 1, "disagree": 0}}, "all methods": {"on_each_member's_sign": {"agree": 0, "disagree": 2}, "on_each_pair's_order": {"agree": 1, "disagree": 0}}, "HSE06-D3(BJ) against r²SCAN+rVV10": {"on_each_member's_sign": {"agree": 2, "disagree": 0}, "on_each_pair's_order": {"agree": 1, "disagree": 0}, "mean_difference": -0.41, "mean_absolute_difference_as_percent_of_the_mean_size": 29.4, "mean_absolute_difference_in_changes_between_members_as_percent_of_their_mean_size": 2.5}, "rev-vdW-DF2 against r²SCAN+rVV10": {"on_each_member's_sign": {"agree": 2, "disagree": 0}, "on_each_pair's_order": {"agree": 1, "disagree": 0}, "mean_difference": -0.59, "mean_absolute_difference_as_percent_of_the_mean_size": 42.3, "mean_absolute_difference_in_changes_between_members_as_percent_of_their_mean_size": 15.2}, "ωB97M-V against r²SCAN+rVV10": {"on_each_member's_sign": {"agree": 2, "disagree": 0}, "on_each_pair's_order": {"agree": 1, "disagree": 0}, "mean_difference": -0.085, "mean_absolute_difference_as_percent_of_the_mean_size": 6.1, "mean_absolute_difference_in_changes_between_members_as_percent_of_their_mean_size": 8.9}, "RPBE against r²SCAN+rVV10": {"on_each_member's_sign": {"agree": 0, "disagree": 2}, "on_each_pair's_order": {"agree": 1, "disagree": 0}, "mean_difference": -1.92, "mean_absolute_difference_as_percent_of_the_mean_size": 137.6, "mean_absolute_difference_in_changes_between_members_as_percent_of_their_mean_size": 5.1}}}]}